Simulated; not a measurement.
{"property": "XPS core-level shifts at a defect", "host": "4H-SiC", "formula": "SiC", "space_group": "P6_3mc", "defect": "Y on a site of Si", "symbol": "Y_Si(-1)", "charge": -1, "series": ["Core-level shifts of the host's atoms around a guest on a site of Si in 4H-SiC"], "method": "Every value is calculated by DFT, and not measured, in the plane-wave PAW program VASP 6.6.1. The cell has 160 sites, on a lattice from r²SCAN in our DFT code, with one mean-value k-point, a cutoff of 410 eV and the PAW files C, Si_GW and Y_sv. The start is the lowest state of this charge in an earlier search of many sites, shapes and spins, in r²SCAN and HSE06. Its relaxation is in the meta-GGA r²SCAN, as a closed shell. That state's bonds, charges and core levels are used to choose at most three atoms, within 5.5 Å of the defect. On that structure, r²SCAN, the screened hybrid HSE06 and the GGA PBEsol give each one's binding energy as the difference of two total energies (ΔSCF), without and with a whole core hole. Its electron leaves the cell, the valence electrons relax, and the atoms and the other core electrons are held. The hole has no spin, and there is no spin–orbit coupling. Such an energy holds a constant of the PAW file, so only its shift is given, from a reference in the same supercell. Our own code aligns each cell with the perfect one by its far atoms' core levels, and takes out the potential of a charged defect's images, as Kumagai and Oba's point charges (Phys. Rev. B 89, 195205) in the crystal's calculated static permittivity. Bader charges are from critic2, with the smooth valence density summed in the whole density's basins, so they can differ from all-electron ones. The warm-ups start from neutral atoms' density, which in a charged cell draws a harmless warning from VASP's mixer (BRMIX).", "definitions": "A positive shift is to a higher binding energy. It's that between two peaks of one sample, with one Fermi level, in the limit of few defects. A defect that moves the Fermi level also moves all the peaks together, which isn't counted. A charged defect's own potential is counted, with no screening by free carriers or by a nearby defect of the other sign. The initial-state part is from the Kohn–Sham core level in the ground state, and the screening part is the rest, which is negative where the electrons screen the hole better than at the reference. The final state is the one that an SCF with a closed shell reached, and there are no satellites, widths or intensities. Few atoms lie beside a dilute defect, so a shift doesn't show that its peak could be seen. A small v is a vacancy.", "lab_check": "This method missed its lab check, whose mark was a mean miss of 25%. On 36 shifts of a host's atom with one or two known bonds changed, r²SCAN's mean miss was 0.63 eV, or 56% of the measured shifts' mean size (59% in HSE06 and 52% in PBEsol). Of the 34 that were measured at 0.3 eV or more, it gave 33 the right sign and 1 almost no shift, but it gave the smaller shift of Si–H in silicon the wrong sign. All are lines of O, C, Si, Ge or As, so no metal's line was checked, and none was measured at a lone defect in a bulk crystal. They are of the same bond at a surface, at an interface or in a film, where its strain, screening and charge differ. Our shift was too large in 13 of the 14 where our defect was charged (mostly O–H), and too small in 15 of the 22 where it was neutral. On 6 shifts between two forms of a guest, mostly in heavily doped or implanted samples, r²SCAN's mean miss was 2.55 eV (89%), with every sign right. Most of that miss is from two shifts in SiO₂ between forms of opposite charge, which it made about 2.5 times too large.", "known_error": "In our tests in r²SCAN, a cell about twice as large moved 35 shifts at 16 charged defects by a mean 0.02 eV (1.5% of their mean size) and at most 0.08, and 12 shifts at 6 neutral ones by a mean 0.04 eV (6%) and at most 0.15, at a deep defect in silicon. A cutoff of 600 eV with harder PAW files for the light elements moved 20 shifts by a mean 0.01 eV (0.7%). Like atoms' core levels in the perfect cells differ by up to 0.04 eV, and mostly by under 0.01, so a shift of under 0.1 eV means little. Searching 47 defects again, with three times the random moves, found a state that was over 0.1 eV lower at 5 of their 154 stable charges (3%), all in oxides.", "notes": ["Y's own line isn't given, as this defect is the reference for Y's other forms in this crystal.", "In our tests on a few gas molecules, the frozen core of this PAW file for Si made Si 2p shifts about 10% larger than all-electron ΔSCF's in PySCF with bonds to F or Cl, and about 20% with bonds to O."], "lines": [{"line": "C 1s", "atom": "C4", "which": "the C whose bonds the defect changes most, or one of several such, which is on or near a site of its own, 2.2 Å from the nearest part of the defect", "neighbours_in_r²SCAN": "3 Si at 1.81 to 1.82 Å and 1 Y at 2.22 Å", "Bader_charge_in_r²SCAN_e": -2.67, "against": "the line of C on the same kind of site in the perfect crystal", "shift_eV": {"r²SCAN": -1.56, "HSE06": -1.58, "PBEsol": -1.47}, "shift_from_the_mean_line_of_all_its_sites_eV": {"r²SCAN": -1.59, "HSE06": -1.6, "PBEsol": -1.5}, "agreement_between_methods": "The three methods agree on the sign. They span 0.11 eV, or 7% of their mean size.", "parts_in_r²SCAN_eV": {"initial_state": -1.49, "screening": -0.07}, "alignment_and_images_included_in_r²SCAN_eV": -0.31, "reference_sites_in_r²SCAN": [{"is_this_atom's": true, "share": 0.5, "neighbours": "4 Si at 1.88 to 1.90 Å", "Bader_charge_e": -2.73, "shift_from_the_mean_eV": -0.03}, {"share": 0.5, "neighbours": "4 Si at 1.89 Å", "Bader_charge_e": -2.73, "shift_from_the_mean_eV": 0.03}]}, {"line": "Si 2p", "atom": "Si8", "which": "of the Si at and around the defect, the one with the largest initial-state shift, which is on or near a site of its own, 3.1 Å from the nearest part of the defect", "neighbours_in_r²SCAN": "4 C at 1.81 to 1.93 Å", "Bader_charge_in_r²SCAN_e": 2.74, "against": "the line of Si on the same kind of site in the perfect crystal", "shift_eV": {"r²SCAN": -0.54, "HSE06": -0.53, "PBEsol": -0.52}, "shift_from_the_mean_line_of_all_its_sites_eV": {"r²SCAN": -0.52, "HSE06": -0.51, "PBEsol": -0.5}, "agreement_between_methods": "The three methods agree on the sign. They span 0.02 eV, or 4% of their mean size.", "parts_in_r²SCAN_eV": {"initial_state": -0.53, "screening": -0.01}, "alignment_and_images_included_in_r²SCAN_eV": -0.3, "reference_sites_in_r²SCAN": [{"share": 0.5, "neighbours": "4 C at 1.88 to 1.89 Å", "Bader_charge_e": 2.74, "shift_from_the_mean_eV": -0.02}, {"is_this_atom's": true, "share": 0.5, "neighbours": "4 C at 1.89 to 1.90 Å", "Bader_charge_e": 2.73, "shift_from_the_mean_eV": 0.02}]}], "structure_in_r²SCAN": {"shape": "One Y lies on a 4-fold site of Si, with 5 C at 2.21 to 3.00 Å. The site of Si that holds Y is of kind 1 of 2, which has 4 C at 1.88 to 1.89 Å in the perfect crystal.", "largest_force_eV_per_Å": 0.02, "triplet_above_the_closed_shell_at_this_structure_and_k_point_eV": 2.65, "nearest_and_most_shifted_atoms": {"columns": "atom, x, y and z (Å from the defect's middle), Bader charge (e), and initial-state shift (eV; C 1s and Si 2p) from its own site in the perfect crystal, or for one of the defect's own atoms from its reference", "rows": ["Y1 0.000 0.000 0.000 +1.79 –", "C2 -0.008 -2.109 -0.665 -2.67 -1.49", "C3 -1.831 1.049 -0.662 -2.67 -1.49", "C4 1.834 1.062 -0.663 -2.67 -1.49", "C5 -0.005 0.003 2.247 -2.68 -1.41", "C6 -0.004 0.002 -3.004 -2.71 -0.04", "Si7 1.601 0.928 -2.459 +2.74 -0.53", "Si8 -0.005 -1.849 -2.460 +2.74 -0.53", "Si9 -1.608 0.924 -2.459 +2.74 -0.53", "Si10 1.539 -2.716 0.064 +2.75 -0.51", "Si11 -1.587 2.694 0.064 +2.75 -0.51", "Si12 3.135 0.028 0.066 +2.75 -0.48", "Si13 1.588 2.704 0.065 +2.75 -0.49", "Si14 -1.552 -2.727 0.061 +2.75 -0.49", "Si15 -3.141 0.023 0.060 +2.75 -0.49", "Si16 1.536 -0.885 2.647 +2.73 -0.46"]}, "primitive_cell_Å": ["3.0779 0.0000 0.0000", "-1.5390 2.6655 0.0000", "0.0000 0.0000 10.0772"], "supercell_matrix": [[0, 4, 0], [2, -1, -1], [-5, -2, 0]], "nearest_image_Å": 12.3}, "run_times": ["r²SCAN relaxation in VASP, with core levels and a triplet's single point (160 atoms): 323 s on 16 vCPUs (AMD EPYC).", "r²SCAN relaxation of the perfect cell in VASP, with core levels and Bader charges (160 atoms): 369 s on 16 vCPUs (AMD EPYC).", "r²SCAN single point in VASP, and its Bader charges in critic2, 2 runs (160 atoms): 223 to 228 s each on 16 vCPUs (AMD EPYC).", "r²SCAN single points without a core hole and with each, in VASP, from a semilocal warm-up, 3 runs (160 atoms): 379 to 752 s each on 16 vCPUs (AMD EPYC).", "HSE06 single point without a core hole, in VASP, from a semilocal warm-up, 2 runs (160 atoms): 437 to 651 s each on 16 vCPUs (AMD EPYC).", "HSE06 single point with a core hole, in VASP, from a semilocal warm-up, 6 runs (160 atoms): 397 to 1,036 s each on 16 vCPUs (AMD EPYC, Intel Xeon).", "PBEsol single points without a core hole and with each, in VASP, from a semilocal warm-up, 3 runs (160 atoms): 191 to 314 s each on 16 vCPUs (AMD EPYC).", "PBEsol single point without a core hole, in VASP, from a semilocal warm-up (160 atoms): 72 s on 16 vCPUs (AMD EPYC)."]}